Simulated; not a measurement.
{"formula": "Ca6Al7O16", "space_group": "I-43d", "property": "core-level binding energy in X-ray photoemission", "of": {"line": "Al 2p3/2"}, "method": {"name": "HSE06 without the valence electrons' spin–orbit coupling, with a core electron lifted to the Fermi level on one atom in a supercell of 58 atoms, and the valence electrons relaxed (ΔSCF)", "program": "dft", "known_error": "In our tests without moments, this calculation in HSE06 missed 25 measured lines of B to Ti by 0.45 eV on average, mostly on the low side."}, "notes": ["The sites of Al are numbered as the structure lists them, and a value without a site is the mean over its atoms.", "The energies are the calculation's own, with no measured line to set their scale. In the supercell, the DFT code's search for a lower state of the electrons was off. Satellites, vibrations and surfaces are left out."], "values": {"binding_energy_from_the_fermi_level_eV": 75.04, "binding_energy_from_the_fermi_level_by_site_eV": {"Al1": 75.09, "Al2": 74.99}, "counted_from": "the Fermi level"}, "structure": {"cell": {"a": 11.996}, "sites": [["Ca", "24d", 0.1119, 0, 0.25], ["Al", "12a", 0.375, 0, 0.25], ["Al", "16c", 0.233, 0.233, 0.233], ["O", "16c", 0.0661, 0.0661, 0.0661], ["O", "48e", 0.0353, 0.0558, 0.65]], "relaxed_in": "r²SCAN", "starting_structure": "a calculated one from the Materials Project"}, "ground_state": {"method": "r²SCAN", "program": "dft", "energy_above_hull_meV_per_atom": 0, "magnetic_order": "none"}, "notes_on_the_results": {"notes": ["The same calculation in plain r²SCAN gives a mean of 76.54 eV. Part of that difference is the core's own, and alike in all of the element's crystals.", "The energies include −0.06 eV, by which a finer search of the k-points moves their zero in the ground state's own functional.", "The remaining notes are on the crystal's structure and ground state.", "The ground state's Fermi level lies about 0.9 eV above a gap of about 4.0 eV, with 2 electrons between them for every 58 atoms."]}, "run_times": {"this_property": ["HSE06 single point (58 atoms, 3×3×3 k-mesh): 2.1 min on 16 vCPUs (AMD EPYC).", "HSE06 ΔSCF core-level binding energy from a ground state and a spin-polarised core-hole run, 2 runs (58 atoms, 3×3×3 k-mesh): 27 min each on 32 vCPUs (AMD EPYC).", "r²SCAN single point (58 atoms, 3×3×3 k-mesh): 25 s on 4 vCPUs (AMD EPYC).", "r²SCAN ΔSCF core-level binding energy from a ground state and a spin-polarised core-hole run, 2 runs (58 atoms, 3×3×3 k-mesh): 3.2 to 4.2 min each on 16 vCPUs (AMD EPYC).", "Together these used 31 vCPU-hours."]}}